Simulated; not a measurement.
{"fragment": "Cl", "formula": "Cl", "covered_by": "Me-amd*, 4 in the cell, or 2.7 a nm²", "abbreviations": {"Me-amd": "N,N'-dimethylacetamidinate, C4H9N2"}, "face": "CoSi₂(111)", "about": "Part of a network of reactions for the thermal atomic layer deposition of CoSi2 on itself. The slab was cut from the crystal at rev-vdW-DF2's lattice (a = 5.349 Å), and is 10.7 Å thick, with its lowest 50% of atoms held and Si outermost. In rev-vdW-DF2 it had the lowest surface energy of 18 endings of 9 low-index faces that aren't polar, each in its smallest cell, at chemical potentials midway between those of the film's equilibria with its two neighbouring solids. In rev-vdW-DF2's tests of this slab with Cl, CO and an adatom, a finer k-mesh than the energies' moved an energy of adsorption by up to 0.02 eV (1.6%), a wider cell (where the site was the same) by 0.01 eV (1.2%), and more held layers by 0.09 eV (7.5%), where the percentages are of those energies' mean size.", "method": "Plane-wave PAW DFT in our DFT code. rev-vdW-DF2 made the structures and vibrations, from starts that learned potentials proposed, and r²SCAN+rVV10, optB88-vdW and RPBE are single points on those structures. optB88-vdW is close kin to rev-vdW-DF2, so their agreement shows little. RPBE has no dispersion, so it binds large fragments too weakly, to the slab and to each other. A star marks what is adsorbed. Energies are electronic, with no zero-point energy unless they say so. PET-MAD ran with D3 dispersion. The slab is Co48Si96, with its lowest 72 atoms held, in a cell of 1.49 nm² by 27.5 Å, with a dipole correction. Its k-mesh is 2×2 shifted for structures and 3×3 shifted for energies, which are extrapolated from a Gaussian smearing of 0.2 eV. Each energy had a search for lower electronic states. rev-vdW-DF2's also tested for a magnet, and the other methods have spin only where it found one. In a bond or a structure the slab's atoms are marked (s) and the layer's (l), and z is from the slab's highest atom under the layer alone. Atoms count as bonded within 1.22 times the sum of their covalent radii plus 0.1 Å, and hollows of different stacking aren't told apart. Wavenumbers are with the slab held still, so by the reduced mass the stretch of a bond to one of its atoms is too low, by up to about half where that atom is much the lighter. The layer is held still too, so the stretch of a heavy atom's bond to one of its light atoms can be several times too low. The layer's copies are spectators, and whatever the equation names is added to them. Every structure has that same count, which stay whole on the slab but are arranged anew, and its energy is taken against the layer alone, as its own search arranged it, which needn't be the lowest way. What is added can squeeze the spectators into the rest of a small cell, which can cost more than on a wide face at this coverage. Only a metal atom that is added, bare or in a complex, may bond to spectators, and not if one of its ligands is their like. Any other bond to one counts as another species, and so as another step. Whether such a layer would form, or last at a process's temperature, isn't tested here.", "the_layer_alone_in_rev-vdW-DF2": {"copies_by_their_bonds": {"N to 1 Co; N to 1 Si": 3, "N to 1 Co and 1 Si; N to 1 Si": 1}}, "known_errors": ["Against 9 binding energies of H, O and small molecules on Ru, Rh and Ir, derived from measurements, the mean absolute error was 0.33 eV (29% of the mean size) in rev-vdW-DF2, 0.49 (43%) in r²SCAN+rVV10, 0.33 (29%) in optB88-vdW and 0.29 (25%) in RPBE. In rev-vdW-DF2, all of them were too strong. RPBE's error is mostly that of NH₃ and two alkanes, which it binds too weakly or not at all. In rev-vdW-DF2, 7 differences between them of over 0.2 eV (0.61 on average) were 25% off, and 100% had the right sign. So rev-vdW-DF2 missed our pass mark (0.2 eV and 25%, with differences under 50% off and 85% right in sign). Trends between faces are barely tested. No measured case had a halogen, a precursor or a large ligand, or was on Mo or a compound.", "That check is of clean faces. Among spectators only two values were checked, water's binding among O on Ru and CO's barrier to burning among O on Rh (with 0.44 of a layer, against the measured 0.5), and the mean absolute error was 0.18 eV (20% of the mean size) in rev-vdW-DF2, 0.33 (37%) in r²SCAN+rVV10, 0.18 (21%) in optB88-vdW and 0.27 (30%) in RPBE. These are too few for a pass.", "A lower arrangement may exist. A fragment that is no step's reactant has seldom had such a start.", "Of 161 random states and tops on covered faces, a search twice as long from another seed found one lower by over 0.1 eV for 29 (18%), by 1.12 eV at most, and only a higher one for 25. It found one for 1 of the 2 that had none.", "In 14 random cases with no spin in the narrower cells, VASP's r²SCAN+rVV10 gave the saddles' heights over their two ends within 0.008 eV of this program's on average (1.0% of their mean size), and 0.04 eV at worst."], "search": "The learned potential PET-MAD relaxed 68 starts, and then 32 changes to the lowest. Another learned potential relaxed the lowest again. DFT relaxed 4 of the proposed structures.", "reaction": "Cl(g) → Cl*", "its_energy_eV": {"covered": {"rev-vdW-DF2": -3.74, "r²SCAN+rVV10": -3.79, "optB88-vdW": -3.77, "RPBE": -3.07, "range": "0.72 eV, 20% of their mean size (0.05 eV without RPBE)", "signs": "agree"}, "clean": {"rev-vdW-DF2": -3.22, "r²SCAN+rVV10": -3.37, "optB88-vdW": -3.16, "RPBE": -2.75}}, "rise_from_the_clean_face_eV": {"rev-vdW-DF2": -0.52, "r²SCAN+rVV10": -0.42, "optB88-vdW": -0.61, "RPBE": -0.32, "range": "0.29 eV, 62% of their mean size (0.19 eV without RPBE)", "signs": "agree"}, "in_rev-vdW-DF2": {"bonded": "Cl to 1 Si", "bonded_on_the_clean_face": "Cl to 1 Co and 1 Si", "bonds_to_the_slab_Å": {"Cl1–Si(s)": [2.22]}, "bader_charge_e": -0.75, "work_function_eV": {"the_layer_alone": 2.4, "with_it": 2.62}, "to_the_nearest_spectators_Å": ["Cl1–H(l) 2.82", "Cl1–C(l) 3.23", "Cl1–H(l) 4.22"], "structure_Å": "Cl1 0.00 0.00 2.15; Si(s) -0.06 0.06 -0.07; H(l) -1.31 2.36 2.95; C(l) -1.75 -2.70 2.38; H(l) 3.99 -1.04 3.03"}, "notes": ["Some of the clean face's values are from a cell of another width."], "run_times": ["a search for a fragment's layers with the learned potential PET-MAD (249 atoms): 7,604 s on 16 vCPUs (AMD EPYC).", "anneals by molecular dynamics, and relaxations with a learned potential, and not DFT (204 atoms): 134 s on one shared H100.", "relaxations with a learned potential, and not DFT, 2 runs (204 to 205 atoms): 2 s each on one shared H100.", "rev-vdW-DF2 relaxation of a slab in our DFT code, 9 runs (204 to 205 atoms): 276 to 1,148 s each on 16 vCPUs (AMD EPYC, Intel Xeon).", "rev-vdW-DF2 single point on a slab in our DFT code, with a search for lower electronic states, 4 runs (204 to 205 atoms): 303 to 504 s each on 32 vCPUs (AMD EPYC, Intel Xeon).", "a search for a fragment's poses with the learned potential PET-MAD (145 atoms): 85 s on 16 vCPUs (AMD EPYC).", "a search for a fragment's poses among spectators with the learned potential PET-MAD (205 atoms): 1,196 s on 16 vCPUs (Intel Xeon).", "r²SCAN+rVV10 single point on a slab in our DFT code, with a search for lower electronic states, 3 runs (204 to 205 atoms): 180 to 218 s each on 32 vCPUs (AMD EPYC).", "optB88-vdW single point on a slab in our DFT code, with a search for lower electronic states, 3 runs (204 to 205 atoms): 61 to 134 s each on 32 vCPUs (AMD EPYC, Intel Xeon).", "RPBE single point on a slab in our DFT code, with a search for lower electronic states, 3 runs (204 to 205 atoms): 45 to 140 s each on 32 vCPUs (AMD EPYC, Intel Xeon).", "rev-vdW-DF2 single point on a slab in our DFT code, with a search for lower electronic states, 2 runs (204 atoms): 59 to 98 s each on 16 vCPUs (AMD EPYC, Intel Xeon).", "rev-vdW-DF2 force constants of an adsorbate by finite differences in our DFT code (205 atoms): 182 s on 16 vCPUs (AMD EPYC)."]}